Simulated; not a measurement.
{"formula": "Cu4Au3", "space_group": "I4/mmm", "property": "plasma frequency and Fermi velocity", "method": {"name": "r²SCAN", "program": "The DFT code and BoltzTraP2 26.3.1", "known_error": "In our tests on 28 metals, its plasma frequencies missed the measured ones by 13% in the median and were mostly too high, most of all in the magnets Fe and FeSn, at 1.7 and 2.6 times the measured."}, "notes": ["BoltzTraP2 interpolated the bands from 1300 irreducible k-points. The sums over the Fermi surface are at 300 K, without spin–orbit coupling. The plasma frequency is Drude's, unscreened. All electrons are taken to have one mean free path λ, which isn't calculated. Correlations that make electrons heavier are left out."], "structure": {"cell": {"a": 3.052, "c": 21.214}, "sites": [["Cu", "4e", 0, 0, 0.1315], ["Cu", "4e", 0, 0, 0.4271], ["Au", "2a", 0, 0, 0], ["Au", "4e", 0, 0, 0.296]], "relaxed_in": "r²SCAN", "starting_structure": "a calculated one from the Alexandria database"}, "values": {"plasma_frequency_eV": 7.78, "rms_fermi_velocity_1e5_m_per_s": 10.7, "resistivity_times_mean_free_path_1e-16_ohm_m2": 8.92, "lowest_plasma_frequency_eV": 7.48, "highest_plasma_frequency_eV": 7.92, "resistivity_times_mean_free_path_along_best_axis_1e-16_ohm_m2": 8.52, "resistivity_times_mean_free_path_along_worst_axis_1e-16_ohm_m2": 9.82}, "ground_state": {"method": "r²SCAN", "program": "dft", "energy_above_hull_meV_per_atom": 31, "magnetic_order": "none"}, "notes_on_the_results": {"notes": ["The plasma frequency is 7.92 eV in the ab plane and 7.48 along c, with a root mean square of 7.78. On their own k-mesh, these sums have 0.28 states per eV and atom at the Fermi level.", "The resistivity times λ is 8.52 × 10⁻¹⁶ Ω m² in the ab plane and 9.82 along c, with a harmonic mean of 8.92.", "The remaining notes are on the crystal's structure and ground state.", "Another structure of this formula, one from Alexandria in space group Immm, lies 26 meV per atom below the crystal."]}, "run_times": {"this_property": ["r²SCAN single point with band energies, 2 runs (7 atoms, 484 k-points): 8 s (bands at 72 k-points) and 12 s (bands at 198 k-points) on 4 vCPUs (AMD EPYC).", "r²SCAN single point with band energies, 6 runs (7 atoms, 484 k-points): from 7 s (bands at 320 k-points) to 14 s (bands at 650 k-points) on 16 vCPUs (AMD EPYC), summing to 61 s.", "BoltzTraP2, band interpolation and Boltzmann transport, 4 runs (7 atoms, 7 bands): from 13 s (72 irreducible k-points) to 21 s (1,300 irreducible k-points) on 4 vCPUs (Intel Xeon), summing to 61 s.", "Together these used 22 vCPU-minutes."]}}